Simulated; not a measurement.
{"formula": "SrCd2Sb2", "space_group": "P-3m1", "property": "relaxed structure and ground state", "method": {"name": "r²SCAN-L", "program": "VASP 6.6.1", "in_general": "The crystal is relaxed with density functional theory in VASP, a plane-wave PAW code, using r²SCAN-L, a meta-GGA functional that takes the density's Laplacian in place of the orbitals' kinetic energy, with spin. DFT starts from a learned potential's guess (PET-MAD or PET-OMat) where that lies near the starting structure, and from the starting structure too where the guess goes far. A few collinear magnetic orders are tried wherever a moment survives, and the relaxation keeps the starting symmetry unless such an order lowers it. All this is at 0 K, for perfectly ordered crystals, without zero-point energy, spin–orbit coupling, a Hubbard U or long-range dispersion forces. VASP gives the energies, forces and stresses, and our own optimiser moves the atoms and the cell, with the stress corrected for the finite cutoff. With moments it converges badly in VASP at these settings. In our tests on 16 small magnets a tenth of its runs failed, and only four crystals had a result after four or more hours on 16 CPUs. Four elements that it doesn't take here converged in it to energies that seem too low by over 0.1 eV per atom, and a compound could do the same.", "caveats": ["In our tests this functional took one or more elements, which it isn't run on, to energies that seem too low by over 0.1 eV per atom. A compound could do the same."]}, "structure": {"cell": {"a": 4.77, "c": 7.87}, "sites": [["Sr", "1a", 0, 0, 0], ["Cd", "2d", "1/3", "2/3", 0.369], ["Sb", "2d", "1/3", "2/3", 0.7512]], "relaxed_in": "r²SCAN-L", "starting_structure": "a measured one from the Crystallography Open Database", "before_relaxation": {"space_group": "P-3m1", "cell": {"a": 4.709, "c": 7.822}, "sites": [["Sr", "1a", 0, 0, 0], ["Cd", "2d", "1/3", "2/3", 0.3692], ["Sb", "2d", "1/3", "2/3", 0.7492]]}}, "values": {"volume_Å3_per_atom": 31.01, "density_g_per_cm3": 5.95, "formation_energy_eV_per_atom": -0.61, "band_gap_eV": 0.29, "least_direct_gap_eV": 0.35, "magnetic_order": "none"}, "measured": ["Measured at an unlisted temperature: a = 4.709 Å and c = 7.822 Å (Zeitschrift für Naturforschung B 33, 382, 1978; COD 7221362). The relaxed volume is 3.2% larger. In the measured cell, the relaxed fractional coordinates put every atom within 0.02 Å of its measured place."], "notes_on_the_results": {"notes": ["Relaxed SrCd₂Sb₂: space group P-3m1, 5 atoms in the primitive cell, 31.01 Å³ per atom, 5.95 g/cm³", "Neighbours: Sr has 6 Sb at 3.38 Å [octahedron]. Cd has 4 Sb (3 at 2.91 and 1 at 3.01 Å) and 3 Cd at 3.44 Å. Sb has 4 Cd (3 at 2.91 and 1 at 3.01 Å) and 3 Sr at 3.38 Å.", "Formation energy: −0.610 eV per atom, from fcc Sr (space group Fm-3m), hcp Cd (space group P6_3/mmc) and rhombohedral Sb (space group R-3m).", "Magnetism: no moments survive from a start with parallel spins.", "Band gap (r²SCAN-L): 0.29 eV, indirect, from Γ to a point near k = (0, 0, 0.17). At their nearest, the two edges' k-points lie 0.14 Å⁻¹ apart. The least direct gap is 0.35 eV, at a point near k = (0, 0, 0.07). Here k is in the reciprocal axes of the conventional cell."]}, "run_times": {"this_calculation": ["VASP, r²SCAN-L single point, 3 runs (5 atoms): from 4.3 min (36 k-points, spin-polarised, light settings) to 29 min (192 k-points) on 4 vCPUs, summing to 39 min.", "The learned potential PET-OMat, finite-difference Hessian to precondition DFT's relaxation (5 atoms): 9 s on 4 vCPUs (AMD EPYC).", "VASP, r²SCAN-L relaxation (5 atoms, 75 k-points, 4 steps): 39 min on 4 vCPUs (AMD EPYC).", "VASP, r²SCAN-L single point with band energies (5 atoms, 196 k-points, bands at 175 k-points): 8.3 min on 16 vCPUs (AMD EPYC).", "Together these used 7.4 vCPU-hours."]}}